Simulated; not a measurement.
{"material": "amorphous AlPO₄ on GaN", "family": "amorphous insulators on GaN and silicon carbide", "design": {"channel": "GaN", "host": "Al", "guest": "P", "share": 0.5, "nitrogen": 0}, "what": "band alignment of amorphous AlPO₄ on GaN(0001)", "method": "The line-up is the mean of 10 stacks in r²SCAN, and the insulator's edges are the median of 6 vibrating cells in dielectric-dependent PBE0. All were quenched with the learned potential PET-MAD. The channel's edges are HSE06's, with spin–orbit coupling. The code is our DFT code, but for the channel's lattice and spin–orbit shift and the permittivity, which are VASP's. The interfaces are abrupt, with no interlayer. A stack has a gap if r²SCAN gives it over 0.3 eV at its one k-point. The others are averaged in, and the barriers are unsound if they are the majority. The optical permittivity is from r²SCAN in VASP.", "check_against_measurements": {"summary": "Barriers for holes were compared with 18 photoemission values from three groups, mostly of simple oxides on GaN. A change of insulator within one group's values was 0.63 eV off, against 1.03 eV for predicting no change, but among the metal oxides alone it was hardly better than predicting no change. Barriers for electrons failed the same check (1.6 eV off, no better than no change), and oxynitrides, the interface's own dipole and the other properties are unchecked.", "properties": {"barrier for holes": {"bar": "missed, with an error in a change of 0.63 eV, where 0.5 was allowed and predicting no change gives 1.03", "least_change_taken_as_resolved": "0.65 eV"}}, "failed": {"barrier for electrons": "an error in a change of 1.63 eV, against a bar of 0.50 and 1.60 for predicting no change"}}, "known_limit": "Against 12 measured cases on GaN and SiC, ten of this method's conduction edges were within about 0.8 eV, as often high as low. MgO's was about 3 eV too low, and that of an oxide of Al and Ti 1.5 eV too high. So a change in the barrier for electrons between insulators was no better than predicting none.", "caveats": ["By our own rule, a cell is partly crystallised if its cations' strongest Bragg peak is over half a perfect crystal's. Glassy ones have 0.15 to 0.4 of it, and some lie between.", "The hybrid's gaps of these glasses can miss those of real films by about 2 eV either way. Silica's is 9.9 eV against a measured 8.9 (Afanas'ev and Stesmans, 2000), and MgO's barriers on GaN are 2.3 eV for holes and 0.1 for electrons, against a measured 1.2 and 2.8 (Supardan and colleagues, 2019)."], "against_photoemission": "This very pair wasn't compared. In the check's Al₂O₃ on GaN, the insulator's conduction edge over the channel's valence edge is 0.13 eV above the median of 3 series of measurements (whose values span 0.8 eV), and the barrier for holes is within 0.1 eV of the median of 2 series of measurements (whose values span 0.8 eV). In the check's Al₀.₆₄Ti₀.₃₆O₁.₆₈ on GaN, the insulator's conduction edge over the channel's valence edge is 1.55 eV above one group's measured value, and the barrier for holes is 0.66 eV above one group's measured value. This design may miss by another amount.", "percent_of_stacks_with_a_gap": 90.0, "channel_gap_ev": 3.154, "values": {"electron_barrier_ev": 4.078, "hole_barrier_ev": 1.833, "insulator_gap_ev": 9.065, "density_g_cm3": 2.137, "optical_permittivity": 2.068}, "standard_errors_of_sampling": {"electron_barrier_ev": 0.174, "hole_barrier_ev": 0.212, "insulator_gap_ev": 0.162, "density_g_cm3": 0.036, "optical_permittivity": 0.029}, "partly_crystallised_but_counted_with_the_rest": {"stacks": "0 of 10", "cells_of_the_glass": "0 of 6"}, "definitions": "The barrier for holes is the channel's valence edge less the insulator's, and that for electrons is the insulator's conduction edge less the channel's. By our own rule, the glass's valence edge passes over one filled level for every 20 anions, which in oxides usually puts it 0.2 to 0.7 eV under the highest, and with nitrogen can put it further. Its conduction edge passes over up to as many empty levels that are spread over fewer than ten atoms.", "run_times": ["r²SCAN and HSE06 on the channel's crystal in our DFT code (4 atoms): 11 s on 16 vCPUs (Intel Xeon).", "melt, quench and vibrations of the glass with PET-MAD, 6 runs (114 atoms): 1,860 to 2,666 s each on 4 vCPUs (AMD EPYC, Intel Xeon).", "r²SCAN relaxation of the glass in our DFT code, 6 runs (114 atoms): 264 to 468 s each on 16 vCPUs (AMD EPYC, Intel Xeon).", "levels of the glass in our DFT code, once with HSE06 and twice with dielectric-dependent PBE0, 6 runs (114 atoms): 201 to 422 s each on 16 vCPUs (AMD EPYC).", "melt and quench of the insulator on the channel with PET-MAD, 10 runs (297 atoms): 1,258 to 1,915 s each on 16 vCPUs (AMD EPYC).", "r²SCAN relaxation of the stack in our DFT code, 10 runs (387 atoms): 338 to 1,121 s each on 16 vCPUs (AMD EPYC, Intel Xeon)."]}